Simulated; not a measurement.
{"subject": "A step of wet etching: the Sn–O bond of Sn(OH)₃–OSn(OH)₃, attacked in water by NH₂OH, by its O, with 3 further water molecules", "context": "The cluster is a free molecule that stands for one site of SnO₂, with no lattice to hold it. A metal starts with at most four neighbours here, fewer than it has in many solids, and so may react far more easily than its film. Its levels include its uptake of water, which is taken to be fast, so they aren't like for like with a nonmetal's. It can take up only the case's own few waters, which it shares with any second metal, so it may still have too few. The etchant is met in hydroxylamine strippers. Clusters and etchants are crossed systematically, so this needn't be a workable etch, and one step's rate isn't a film's etch rate.", "cluster_smiles": "[OH][Sn]([OH])([OH])[O:2][Sn:1]([OH])([OH])[OH]", "etchant_smiles": "[OH:3]N", "numbered_atoms": "1 is the centre, 2 leaves it, and 3 or an atom like it attacks. Protons on N, O, S and halogens are free to move, so the names are of the starting forms.", "total_charge": 0, "method": {"search": "A learned potential (OrbMol-v2), with a correction for the solvent that we fitted to DFT, searched at random for the complexes, intermediates and saddles, with protons passing directly or by way of the other molecules. It kept only paths on which the named etchant breaks the named bond, though a water may bind the centre too, and which leave the cluster's other bonds whole. So an attack by another of the molecules, on another bond or on a capping group may be faster. It also left out structures with a further bridge to a metal, which can be much lower. Most of that search ran on a quicker network that we taught to copy the potential, which then refined the lowest. A second search tried more of the waters on each metal, and other ways of sharing them and their protons, at the minima and saddles of the likelier paths, and a third did so again at those that then seemed to decide the barrier. DFT converged those that seemed clearly lower, and ωB97M-V chose among them. B3LYP-D4 binds each of a metal's ligands about 10 kJ/mol more weakly than ωB97M-V. That, and its liking for H₃O⁺, were then allowed for in choosing those forms, the paths and the side wells. All structures are closed shells, so no path by way of radicals, or of the solid's own electrons and holes, was searched.", "structures_and_vibrations": "B3LYP-D4 in PySCF, in a C-PCM continuum of water with SMD's radii (but at least 2 Å for metals), then converged the lowest candidates, followed each saddle downhill to both its ends by relaxations in short steps, and gave the vibrations, by differences of its forces. Its basis is def2-SVP on H to F, and def2-TZVP on heavier atoms without the main groups' f functions, with diffuse functions on N, chalcogens and halogens. Every structure, vibration and energy here is from DFT or beyond. ", "energies": "Final energies are single points by PySCF, in the def2-TZVPD basis with density fitting, in SMD's continuum of water at 25 °C, with SMD18's radii for Br and I and at least 2 Å for each metal. Elements past Kr have def2's scalar-relativistic core potentials, and there is no other relativity, no spin–orbit coupling and no counterpoise correction. The second continuum is C-PCM, with 1.2 times the van der Waals radii (1.32 Å for H, and at least 2.4 Å for metals) and no surface tensions. The values in a vacuum are on the same structures. There most ions with two or more negative charges don't bind their last electrons, which only the basis holds in. CCSD(T) is a composite estimate of its basis limit in a vacuum, with ωB97M-V's solvation energy added: Hartree–Fock in quadruple zeta, MP2's correlation extrapolated from triple and quadruple zeta (both by PySCF), and Psi4's DLPNO-CCSD(T) less its local MP2 in triple zeta, with its normal cut-offs, but for a tight one on pairs and looser ones on triples. The bases are jun-cc-pV(n+d)Z for H, B to F and Al to Cl, cc-pwCVnZ for the d block, and aug-cc-pwCVnZ less its highest diffuse shell for the heavier p block, with core potentials from Cu on. The d block's outer cores and the heavier p block's d shells are correlated, and other cores are frozen. On 14 small reactions of ours, the local approximation was 0.014 eV (0.6% of their mean size) from canonical CCSD(T) on average, and at most 0.04 eV (3%), and bound every complex a little too weakly.", "charges_and_bond_orders": "Charges, Wiberg's bond orders (both in intrinsic atomic orbitals) and frontier levels are ωB97M-V's in SMD. Atoms are numbered by their lines in that point's own structure, and angles are in degrees.", "free_energies": "A free energy adds to each method's energy the zero-point and thermal terms of a rigid rotor and harmonic oscillator, with Grimme's free-rotor entropy for soft modes, at 1 mol/L. Each state is the lowest arrangement that was found for it, with no symmetry number or entropy of conformers, so values are for one bond. Changes of conformer and of hydrogen bonds, the moves of protons away from an intermediate's centre or within the reactants' and products' complexes, and a metal's uptake of water are all taken to be fast.", "barriers_and_rates": "The barrier is the largest rise in free energy along the path, from the separate reactants, their complex, or any intermediate that is reached before that rise's top. B3LYP-D4, with estimated thermal terms, judges which minima off the path are so reached. But where such a minimum seemed deep enough to raise the barrier, and its way in lay within about 30 kJ/mol of that top, ωB97M-V at 25 °C settles it for all methods. Every method's barrier is along the path that is lowest by ωB97M-V, which needn't be its own lowest. Rates are Eyring's, with no tunnelling or recrossing. The continuum is that of pure water at 25 °C at every temperature, which is a rough stand-in for a hot or concentrated bath, and its own entropy is counted in the energy. Bringing molecules together costs a gas's entropy here, so a barrier from the separate reactants probably grows too fast with temperature, by roughly 15 kJ/mol in 100 K, and these rates give no reliable activation energy."}, "known_errors": "These calculations missed their check against measurements, in every method. On 31 measured rates of molecules in water, ωB97M-V's barriers are 13 kJ/mol (17%) off on average, which is over a hundredfold in rate. It orders 49 of 53 clearly different pairs of molecules' rates rightly, but its differences are about as far off as the measured ones are large. Against 19 etch rates of Si, Ge and their compounds, each taken as one site's barrier, it's 27 kJ/mol (30%) off, and orders only 16 of 21 clear pairs rightly, so it doesn't predict selectivities. Its 22 activation energies are 30 kJ/mol (51%) too low on average. No molecule tested an oxidation, fluoride's attack on Si, or any bond of Si or Ge but Si–O, and nothing tested HfO₂, ZrO₂, a low-k film or any III–V compound but AlN. For metals, ωB97M-V's barriers are 15 kJ/mol (29%) too low on average for eight exchanges on dissolved Al and Ga. Against nine etch rates of metals' oxides they are 44 (54%) too low, and order only 8 of 14 clear pairs rightly. In our own tests, three new searches in place of the one, with an earlier and less thorough way of following them up, moved 102 barriers by 4 kJ/mol (6%) on average, 13 of them by over 10, and by at most 26. Converging and vibrating the structures again in a triple-zeta basis on every atom moved 21 smaller cases' barriers by 1.2 kJ/mol (1.4%) on average, and by at most 4. The forces leave out the grid's response. Adding it, on a finer grid, moved 34 structures' free energies by 0.3 kJ/mol on average (0.4% of a typical barrier), and by at most 3.", "separate_reactants": {"about": "The zero of every level is the cluster alone at 1 mol/L, and the etchant together with its waters at 1 mol/L, each in the continuum. Its metal has taken up no more water there, so the other levels include any that it then binds.", "cluster": {"centre": "Sn6", "centre's_charge": 2.04, "centre's_neighbours": [{"atoms": "Sn6–O5", "group": "O(Sn), which leaves", "length_ang": 1.967, "bond_order": 0.71, "charge": -1.03, "hydrogen_bonds_accepted": 0}, {"atoms": "Sn6–O7", "group": "OH", "length_ang": 1.975, "bond_order": 0.72, "charge": -0.91, "hydrogen_bonds_accepted": 0, "angle_from_the_leaving_atom": 105}, {"atoms": "Sn6–O8", "group": "OH", "length_ang": 1.995, "bond_order": 0.66, "charge": -0.9, "hydrogen_bonds_accepted": 1, "angle_from_the_leaving_atom": 103}, {"atoms": "Sn6–O9", "group": "OH", "length_ang": 1.979, "bond_order": 0.71, "charge": -0.91, "hydrogen_bonds_accepted": 0, "angle_from_the_leaving_atom": 114}], "highest_filled_eV": -11.376, "lowest_empty_eV": -0.592}, "etchant_with_its_waters": {"molecules": "H₃NO + 3 H₂O", "highest_filled_eV": -10.059}}, "mechanism": "binding first: the metal takes a new group, beside its waters or in place of one, and the bond breaks afterwards", "lowest_path_found": [{"point": "the reactants' complex", "molecules": "Sn₂H₁₁O₁₀⁻ + H₄NO⁺", "free_energy_at_25_C_kJ_per_mol": {"ωB97M-V": -85.7, "PBE0-D3(BJ)": -73.3, "r²SCAN-D4": -100.0, "LC-ωPBE-D3(BJ)": -84.7, "ωB97M-V in C-PCM": -100.4}, "energy_without_thermal_terms_by_ωB97M-V_kJ_per_mol": -163.8, "centre": "Sn6", "centre's_charge": 1.94, "centre's_neighbours": [{"atoms": "Sn6–O5", "group": "OH(Sn), which leaves", "length_ang": 2.156, "bond_order": 0.38, "charge": -0.86, "hydrogen_bonds_accepted": 0}, {"atoms": "Sn6–O7", "group": "OH", "length_ang": 2.034, "bond_order": 0.59, "charge": -0.97, "hydrogen_bonds_accepted": 0, "angle_from_the_leaving_atom": 93}, {"atoms": "Sn6–O8", "group": "OH", "length_ang": 2.074, "bond_order": 0.51, "charge": -0.89, "hydrogen_bonds_accepted": 1, "angle_from_the_leaving_atom": 168}, {"atoms": "Sn6–O9", "group": "OH", "length_ang": 2.044, "bond_order": 0.55, "charge": -0.91, "hydrogen_bonds_accepted": 1, "angle_from_the_leaving_atom": 88}, {"atoms": "Sn6–O12", "group": "OH₂", "length_ang": 2.264, "bond_order": 0.29, "charge": -0.73, "hydrogen_bonds_accepted": 0, "angle_from_the_leaving_atom": 84}, {"atoms": "Sn6–O13", "group": "OH", "length_ang": 2.033, "bond_order": 0.59, "charge": -0.97, "hydrogen_bonds_accepted": 0, "angle_from_the_leaving_atom": 89}]}, {"point": "saddle 1", "what": "Between the two ends of its descents, Sn6–O10 forms and H27 moves from O10 to O14.", "unstable_mode_per_cm": "79i", "that_mode_mostly_changes": ["Sn6–O10"], "free_energy_at_25_C_kJ_per_mol": {"ωB97M-V": -79.5, "PBE0-D3(BJ)": -64.7, "r²SCAN-D4": -95.4, "LC-ωPBE-D3(BJ)": -77.3, "ωB97M-V in C-PCM": -89.3}, "energy_without_thermal_terms_by_ωB97M-V_kJ_per_mol": -162.2, "centre": "Sn6", "centre's_charge": 1.96, "centre's_neighbours": [{"atoms": "Sn6–O5", "group": "OH(Sn), which leaves", "length_ang": 2.099, "bond_order": 0.45, "charge": -0.85, "hydrogen_bonds_accepted": 0}, {"atoms": "Sn6–O7", "group": "OH", "length_ang": 2.052, "bond_order": 0.56, "charge": -0.92, "hydrogen_bonds_accepted": 1, "angle_from_the_leaving_atom": 88}, {"atoms": "Sn6–O8", "group": "OH", "length_ang": 2.013, "bond_order": 0.64, "charge": -0.95, "hydrogen_bonds_accepted": 0, "angle_from_the_leaving_atom": 145}, {"atoms": "Sn6–O9", "group": "OH", "length_ang": 2.007, "bond_order": 0.64, "charge": -0.95, "hydrogen_bonds_accepted": 0, "angle_from_the_leaving_atom": 103}, {"atoms": "Sn6–O10", "group": "OH(N)", "length_ang": 3.058, "bond_order": 0.06, "charge": -0.51, "hydrogen_bonds_accepted": 0, "angle_from_the_leaving_atom": 74}, {"atoms": "Sn6–O13", "group": "OH", "length_ang": 2.052, "bond_order": 0.54, "charge": -0.88, "hydrogen_bonds_accepted": 1, "angle_from_the_leaving_atom": 83}], "other_changing_bonds": [{"atoms": "O10–H27", "length_ang": 1.04, "bond_order": 0.63}, {"atoms": "O14–H27", "length_ang": 1.482, "bond_order": 0.21}]}, {"point": "intermediate 1", "what": "an intermediate with the bond whole, and a new group other than water on the metal", "molecules": "Sn₂H₁₅NO₁₁", "free_energy_at_25_C_kJ_per_mol": {"ωB97M-V": -109.4, "PBE0-D3(BJ)": -88.5, "r²SCAN-D4": -123.1, "LC-ωPBE-D3(BJ)": -104.1, "ωB97M-V in C-PCM": -113.4}, "energy_without_thermal_terms_by_ωB97M-V_kJ_per_mol": -193.5, "centre": "Sn6", "centre's_charge": 1.94, "centre's_neighbours": [{"atoms": "Sn6–O5", "group": "OH(Sn), which leaves", "length_ang": 2.137, "bond_order": 0.41, "charge": -0.86, "hydrogen_bonds_accepted": 0}, {"atoms": "Sn6–O7", "group": "OH", "length_ang": 2.05, "bond_order": 0.56, "charge": -0.94, "hydrogen_bonds_accepted": 1, "angle_from_the_leaving_atom": 92}, {"atoms": "Sn6–O8", "group": "OH", "length_ang": 2.018, "bond_order": 0.62, "charge": -0.96, "hydrogen_bonds_accepted": 0, "angle_from_the_leaving_atom": 168}, {"atoms": "Sn6–O9", "group": "OH", "length_ang": 2.022, "bond_order": 0.61, "charge": -0.96, "hydrogen_bonds_accepted": 0, "angle_from_the_leaving_atom": 93}, {"atoms": "Sn6–O10", "group": "O(N)", "length_ang": 2.173, "bond_order": 0.39, "charge": -0.62, "hydrogen_bonds_accepted": 1, "angle_from_the_leaving_atom": 84}, {"atoms": "Sn6–O13", "group": "OH₂", "length_ang": 2.215, "bond_order": 0.33, "charge": -0.73, "hydrogen_bonds_accepted": 0, "angle_from_the_leaving_atom": 81}]}, {"point": "saddle 2", "what": "Between the two ends of its descents, Sn6–O5 breaks.", "unstable_mode_per_cm": "42i", "that_mode_mostly_changes": ["O5–Sn6"], "free_energy_at_25_C_kJ_per_mol": {"ωB97M-V": -67.5, "PBE0-D3(BJ)": -53.5, "r²SCAN-D4": -82.9, "LC-ωPBE-D3(BJ)": -65.6, "ωB97M-V in C-PCM": -74.9}, "energy_without_thermal_terms_by_ωB97M-V_kJ_per_mol": -143.8, "centre": "Sn6", "centre's_charge": 1.96, "centre's_neighbours": [{"atoms": "Sn6–O5", "group": "OH(Sn), which leaves", "length_ang": 3.421, "bond_order": 0.03, "charge": -0.89, "hydrogen_bonds_accepted": 1}, {"atoms": "Sn6–O7", "group": "OH", "length_ang": 2.027, "bond_order": 0.57, "charge": -0.88, "hydrogen_bonds_accepted": 1, "angle_from_the_leaving_atom": 69}, {"atoms": "Sn6–O8", "group": "OH", "length_ang": 2.053, "bond_order": 0.53, "charge": -0.88, "hydrogen_bonds_accepted": 1, "angle_from_the_leaving_atom": 72}, {"atoms": "Sn6–O10", "group": "O(N)", "length_ang": 2.097, "bond_order": 0.49, "charge": -0.65, "hydrogen_bonds_accepted": 0, "angle_from_the_leaving_atom": 63}, {"atoms": "Sn6–O12", "group": "OH", "length_ang": 2.004, "bond_order": 0.65, "charge": -0.95, "hydrogen_bonds_accepted": 0, "angle_from_the_leaving_atom": 162}, {"atoms": "Sn6–O13", "group": "OH", "length_ang": 2.032, "bond_order": 0.61, "charge": -0.96, "hydrogen_bonds_accepted": 0, "angle_from_the_leaving_atom": 103}]}, {"point": "the products' complex", "molecules": "SnH₉NO₆ + SnH₆O₅", "free_energy_at_25_C_kJ_per_mol": {"ωB97M-V": -69.4, "PBE0-D3(BJ)": -56.5, "r²SCAN-D4": -84.0, "LC-ωPBE-D3(BJ)": -66.2, "ωB97M-V in C-PCM": -75.2}, "energy_without_thermal_terms_by_ωB97M-V_kJ_per_mol": -152.7, "centre": "Sn6", "centre's_charge": 1.93, "centre's_neighbours": [{"atoms": "Sn6–O5", "group": "OH₂(Sn), which leaves", "length_ang": 3.632, "bond_order": 0, "charge": -0.74, "hydrogen_bonds_accepted": 0}, {"atoms": "Sn6–O1", "group": "OH₂", "length_ang": 2.254, "bond_order": 0.3, "charge": -0.73, "hydrogen_bonds_accepted": 0}, {"atoms": "Sn6–O7", "group": "OH", "length_ang": 2.066, "bond_order": 0.53, "charge": -0.91, "hydrogen_bonds_accepted": 1}, {"atoms": "Sn6–O8", "group": "OH", "length_ang": 2.051, "bond_order": 0.56, "charge": -0.95, "hydrogen_bonds_accepted": 1}, {"atoms": "Sn6–O9", "group": "OH", "length_ang": 2.034, "bond_order": 0.59, "charge": -0.97, "hydrogen_bonds_accepted": 0}, {"atoms": "Sn6–O10", "group": "O(N)", "length_ang": 2.197, "bond_order": 0.37, "charge": -0.62, "hydrogen_bonds_accepted": 1}, {"atoms": "Sn6–O13", "group": "OH", "length_ang": 2.033, "bond_order": 0.59, "charge": -0.97, "hydrogen_bonds_accepted": 0}]}], "barrier": {"at_25_C_kJ_per_mol": {"ωB97M-V": 41.9, "PBE0-D3(BJ)": 35.0, "r²SCAN-D4": 40.3, "LC-ωPBE-D3(BJ)": 38.5, "ωB97M-V in C-PCM": 38.5}, "range_over_the_methods_kJ_per_mol": 6.9, "that_range_as_percent_of_ωB97M-V's_barrier": 16, "by_ωB97M-V_it_runs": "from intermediate 1 to saddle 2", "its_parts_by_ωB97M-V_kJ_per_mol": {"energy_in_a_vacuum": 40.5, "the_continuum": 9.1, "zero_point_energy": -6.1, "thermal_enthalpy": 0.2, "minus_T_times_entropy": -1.9}, "the_same_rise_by_the_structures'_B3LYP-D4_kJ_per_mol": 36.2}, "rates": [{"celsius": 25, "barrier_by_ωB97M-V_kJ_per_mol": 41.9, "log10_of_the_rate_per_second_with_1_mol_per_L_of_etchant": {"ωB97M-V": 5.5, "PBE0-D3(BJ)": 6.7, "r²SCAN-D4": 5.7, "LC-ωPBE-D3(BJ)": 6.1, "ωB97M-V in C-PCM": 6.1}}, {"celsius": 80, "barrier_by_ωB97M-V_kJ_per_mol": 41.8, "log10_of_the_rate_per_second_with_1_mol_per_L_of_etchant": {"ωB97M-V": 6.7, "PBE0-D3(BJ)": 7.7, "r²SCAN-D4": 6.9, "LC-ωPBE-D3(BJ)": 7.2, "ωB97M-V in C-PCM": 7.2}}], "other_minima": [{"point": "intermediate 2", "what": "an intermediate with the bond whole, and a new group other than water on the metal", "molecules": "Sn₂H₁₃NO₁₀ + H₂O", "free_energy_at_25_C_kJ_per_mol": {"ωB97M-V": -64.7, "PBE0-D3(BJ)": -53.8, "r²SCAN-D4": -80.1, "LC-ωPBE-D3(BJ)": -63.0, "ωB97M-V in C-PCM": -69.4}, "energy_without_thermal_terms_by_ωB97M-V_kJ_per_mol": -145.2, "centre": "Sn6", "centre's_charge": 1.94, "centre's_neighbours": [{"atoms": "Sn6–O5", "group": "OH(Sn), which leaves", "length_ang": 2.136, "bond_order": 0.4, "charge": -0.86, "hydrogen_bonds_accepted": 0}, {"atoms": "Sn6–O7", "group": "OH", "length_ang": 2.036, "bond_order": 0.59, "charge": -0.97, "hydrogen_bonds_accepted": 0, "angle_from_the_leaving_atom": 164}, {"atoms": "Sn6–O8", "group": "OH", "length_ang": 2.032, "bond_order": 0.57, "charge": -0.9, "hydrogen_bonds_accepted": 1, "angle_from_the_leaving_atom": 85}, {"atoms": "Sn6–O9", "group": "OH", "length_ang": 2.023, "bond_order": 0.61, "charge": -0.97, "hydrogen_bonds_accepted": 0, "angle_from_the_leaving_atom": 94}, {"atoms": "Sn6–O10", "group": "OH(N)", "length_ang": 2.475, "bond_order": 0.18, "charge": -0.47, "hydrogen_bonds_accepted": 0, "angle_from_the_leaving_atom": 81}, {"atoms": "Sn6–O13", "group": "OH", "length_ang": 2.05, "bond_order": 0.56, "charge": -0.93, "hydrogen_bonds_accepted": 1, "angle_from_the_leaving_atom": 83}]}], "ways_into_side_wells": [{"from": "intermediate 1", "to": "intermediate 2", "point": "saddle 3", "what": "Between the two ends of its descents, H27 moves from O3 to O10 and H28 moves from N11 to O12.", "unstable_mode_per_cm": "543i", "that_mode_mostly_changes": ["O10–H27", "O3–H27"], "free_energy_at_25_C_kJ_per_mol": {"ωB97M-V": -87.5, "PBE0-D3(BJ)": -69.0, "r²SCAN-D4": -107.3, "LC-ωPBE-D3(BJ)": -83.5, "ωB97M-V in C-PCM": -93.8}, "energy_without_thermal_terms_by_ωB97M-V_kJ_per_mol": -159.4, "note": "By ωB97M-V, with the thermal terms, it lies under a neighbouring minimum, and so is no barrier from that side.", "centre": "Sn6", "centre's_charge": 1.95, "centre's_neighbours": [{"atoms": "Sn6–O5", "group": "OH(Sn), which leaves", "length_ang": 2.123, "bond_order": 0.41, "charge": -0.86, "hydrogen_bonds_accepted": 0}, {"atoms": "Sn6–O7", "group": "OH", "length_ang": 2.02, "bond_order": 0.61, "charge": -0.96, "hydrogen_bonds_accepted": 0, "angle_from_the_leaving_atom": 93}, {"atoms": "Sn6–O8", "group": "OH₂", "length_ang": 2.216, "bond_order": 0.33, "charge": -0.72, "hydrogen_bonds_accepted": 0, "angle_from_the_leaving_atom": 81}, {"atoms": "Sn6–O9", "group": "OH", "length_ang": 2.022, "bond_order": 0.61, "charge": -0.96, "hydrogen_bonds_accepted": 0, "angle_from_the_leaving_atom": 165}, {"atoms": "Sn6–O10", "group": "OH(N)", "length_ang": 2.218, "bond_order": 0.34, "charge": -0.55, "hydrogen_bonds_accepted": 0, "angle_from_the_leaving_atom": 82}, {"atoms": "Sn6–O13", "group": "OH", "length_ang": 2.03, "bond_order": 0.59, "charge": -0.95, "hydrogen_bonds_accepted": 1, "angle_from_the_leaving_atom": 88}], "other_changing_bonds": [{"atoms": "O3–H27", "length_ang": 1.206, "bond_order": 0.42}, {"atoms": "O10–H27", "length_ang": 1.205, "bond_order": 0.42}, {"atoms": "O12–H28", "length_ang": 1.041, "bond_order": 0.64}]}], "net_reaction": {"about": "That bond's reaction with the neutral reagent, between separate molecules in the continuum with no explicit water, each at 1 mol/L but for water, which is pure. Against eight measured equilibria, ωB97M-V's net reactions are 28 kJ/mol (109%) too favourable for the four in which HF replaces a borate's OH, and 6 (47%) off on average for the rest.", "smiles": "NO + [OH][Sn]([OH])([OH])[O][Sn]([OH])([OH])[OH] >> N[O][Sn]([OH])([OH])[OH] + [OH][Sn]([OH])([OH])[OH]", "free_energy_at_25_C_kJ_per_mol": {"ωB97M-V": 6.8, "PBE0-D3(BJ)": 8.1, "r²SCAN-D4": 5.3, "LC-ωPBE-D3(BJ)": 8.8, "CCSD(T)": 10.6, "ωB97M-V in C-PCM": 9.1}, "energy_without_thermal_terms_by_ωB97M-V_kJ_per_mol": 24.9}, "other_saddles_or_held_points": {"about": "These are the structures' own B3LYP-D4 energies, with no thermal terms, above the reactants' complex. None is on the paths above.", "list": [{"between": ["the reactants' complex", "intermediate 2"], "is_a_saddle": true, "energy_kJ_per_mol": 23.5, "changing_bonds_ang": ["Sn–O 3.26"]}, {"between": ["intermediate 1", "an intermediate with the bond whole, and a new group other than water on the metal"], "is_a_saddle": true, "energy_kJ_per_mol": 39.5, "changing_bonds_ang": ["O–Sn 2.46", "O–H 1.24", "O–H 1.03", "O–H 1.19", "O–H 1.52"]}, {"between": ["the products' complex", "an intermediate with the bond whole, and a new group other than water on the metal"], "is_a_saddle": false, "energy_kJ_per_mol": 40.3, "changing_bonds_ang": ["O–Sn 3.65"]}]}, "starts_in_the_search": 8616, "series": ["M(OH)₃–OM(OH)₃, in which what changes is the element M", "Sn(OH)₃ bound to a metal through O, in which what changes is the group that leaves", "Sn(OH)₃–OSn(OH)₃ with each etchant"], "structures_ang": {"the separate cluster": ["O -0.421 2.334 -2.634", "Sn 0.180 0.632 -1.827", "O -1.184 -0.805 -1.900", "O 1.748 0.266 -2.974", "O 0.705 0.895 0.064", "Sn 0.072 -0.106 1.635", "O -0.636 1.274 2.857", "O -1.339 -1.302 0.886", "O 1.493 -1.067 2.622", "H -1.204 2.687 -2.177", "H -1.347 -1.128 -0.982", "H 2.152 -0.593 -2.761", "H -0.697 0.946 3.771", "H -1.331 -2.187 1.290", "H 1.810 -1.846 2.132"], "the reactants' complex": ["O 0.009 0.229 -4.330", "Sn -0.289 -0.688 -2.536", "O -1.603 0.723 -1.964", "O 1.607 -0.485 -1.854", "O -0.713 -1.510 -0.618", "Sn -0.514 -0.775 1.399", "O -2.358 -1.440 1.943", "O -0.024 0.201 3.162", "O -1.076 1.067 0.716", "O 0.839 2.584 2.870", "N 0.715 2.818 1.494", "O 1.560 -0.173 0.718", "O 0.406 -2.521 1.891", "O -0.817 -2.496 -3.221", "H 0.634 -0.268 -4.881", "H -1.617 1.465 -2.590", "H 2.138 0.098 -2.421", "H -3.022 -0.745 1.814", "H 0.565 -0.340 3.712", "H -1.314 1.057 -0.242", "H 1.616 2.658 1.022", "H -0.042 2.154 1.068", "H -0.639 -2.479 -0.620", "H 0.521 1.611 3.016", "H 0.443 3.800 1.357", "H -0.180 -3.058 2.447", "H 1.673 -0.268 -0.285", "H 2.260 -0.708 1.126", "H -0.776 -2.513 -4.191"], "saddle 1": ["O -0.138 -2.575 0.765", "Sn -0.642 -1.628 -0.995", "O -0.443 -3.155 -2.314", "O -2.660 -1.843 -0.930", "O -0.909 0.183 0.232", "Sn 0.087 2.016 0.461", "O 0.245 1.583 2.460", "O 1.875 2.939 0.441", "O -1.422 3.324 0.668", "O 2.169 -0.151 1.022", "N 1.500 -0.820 2.059", "O -0.800 -0.143 -2.635", "O 0.146 1.969 -1.590", "O 1.374 -1.217 -1.117", "H -0.925 -2.844 1.264", "H -1.303 -3.565 -2.496", "H -3.068 -1.128 -0.418", "H -0.631 1.566 2.880", "H -0.427 0.757 -2.298", "H -1.718 3.651 -0.197", "H 0.848 -1.570 1.662", "H 2.187 -1.244 2.696", "H -1.292 -0.082 1.086", "H -1.715 0.017 -2.921", "H 0.937 -0.083 2.549", "H 0.986 2.301 -1.945", "H 1.896 -0.613 0.132", "H 2.239 2.992 1.339", "H 1.602 -0.639 -1.861"], "intermediate 1": ["O -0.132 -2.466 0.612", "Sn -0.885 -1.490 -1.030", "O -0.534 -2.950 -2.398", "O -2.851 -1.933 -0.782", "O -1.056 0.147 0.388", "Sn 0.204 1.793 0.906", "O 0.109 1.319 2.898", "O 1.569 3.275 1.019", "O -1.320 3.117 0.787", "O 1.785 0.303 0.854", "N 1.596 -0.687 1.833", "O -1.068 0.093 -2.346", "O 0.484 1.841 -1.290", "O 1.355 -1.080 -1.349", "H 0.997 -1.474 1.442", "H -1.373 -3.347 -2.680", "H -3.360 -1.142 -0.547", "H -0.804 1.192 3.198", "H 2.460 2.912 1.143", "H -2.131 2.672 0.494", "H 0.258 -3.317 0.357", "H 2.513 -1.046 2.129", "H -1.519 -0.167 1.182", "H -0.808 -0.174 -3.243", "H 1.102 -0.249 2.642", "H 0.351 2.733 -1.652", "H 1.523 -0.577 -2.163", "H -0.139 1.204 -1.807", "H 1.677 -0.501 -0.599"], "saddle 2": ["O -0.088 2.028 0.172", "Sn 0.412 0.943 2.031", "O -1.558 -0.050 1.752", "O 0.580 -0.260 3.670", "O 1.072 -0.441 0.674", "Sn -0.812 -1.368 -2.026", "O -1.885 -1.546 -0.316", "O -1.014 0.659 -1.765", "O 2.239 1.849 2.097", "O 1.244 -1.115 -2.350", "N 1.868 -0.001 -1.781", "O -1.889 -1.302 -3.715", "O -0.450 -3.361 -2.180", "O -0.653 2.458 2.879", "H -0.701 2.765 0.322", "H -2.310 0.563 1.782", "H 1.436 -0.109 4.099", "H -1.926 -2.475 -0.033", "H -0.907 1.147 -2.596", "H 2.202 2.634 2.666", "H 2.873 -0.062 -1.990", "H 1.701 -0.030 -0.720", "H 0.299 -3.625 -1.623", "H -1.673 -0.624 0.917", "H 1.505 0.879 -2.174", "H -0.474 1.470 -0.602", "H -1.910 -2.172 -4.144", "H 1.509 -1.186 1.114", "H -0.691 2.332 3.840"], "the products' complex": ["O 1.727 0.475 0.304", "Sn -0.507 -0.931 -2.447", "O -2.048 -0.522 -3.645", "O 0.985 0.407 -2.193", "O -1.575 0.353 -1.048", "Sn 0.364 1.409 1.836", "O -0.358 2.310 0.123", "O 1.171 0.003 3.092", "O -0.975 2.222 3.135", "O -1.073 -0.206 1.449", "N -0.601 -1.500 1.684", "O 0.409 -2.104 -3.829", "O 1.809 2.783 2.233", "O -0.621 -2.285 -0.960", "H 2.028 -0.422 0.520", "H -1.931 -0.967 -4.500", "H 1.731 0.217 -2.785", "H -0.957 3.035 0.363", "H 2.140 0.015 3.065", "H -1.772 1.672 3.187", "H 0.277 -1.428 2.245", "H -1.300 -2.028 2.225", "H -1.110 1.227 -0.816", "H 1.231 -2.483 -3.479", "H -0.449 -1.973 0.756", "H 1.832 3.459 1.538", "H 1.450 0.463 -0.670", "H -1.573 -0.046 -0.127", "H -0.306 -3.154 -1.257"], "intermediate 2": ["O 1.358 -3.282 -1.361", "Sn 1.410 -1.280 -1.283", "O 2.403 -0.241 0.103", "O 3.020 -1.150 -2.516", "O -0.306 -1.348 0.030", "Sn -1.126 -0.233 1.657", "O -1.855 1.257 2.838", "O 0.810 -0.022 2.235", "O -1.494 -1.883 2.769", "O -0.662 1.645 0.114", "N -1.348 1.465 -1.097", "O 1.723 2.281 -0.437", "O -2.794 -0.172 0.466", "O 0.164 -0.241 -2.503", "H 0.678 -3.641 -0.768", "H 1.876 -0.191 0.948", "H 2.898 -1.691 -3.311", "H -1.404 1.257 3.697", "H 0.945 0.816 2.706", "H -2.410 -2.179 2.649", "H -1.592 2.378 -1.505", "H -2.206 0.927 -0.819", "H -0.997 -1.911 -0.356", "H 2.157 1.403 -0.245", "H -0.762 0.866 -1.765", "H -3.529 0.242 0.946", "H 0.318 1.931 -0.103", "H 2.093 2.912 0.199", "H 0.635 0.083 -3.288"], "saddle 3": ["O -2.549 -2.055 1.069", "Sn -1.433 -0.401 1.381", "O -0.340 1.426 1.351", "O -2.666 0.282 2.833", "O -0.304 -1.085 -0.325", "Sn 1.542 -0.478 -1.180", "O 2.230 -2.372 -1.323", "O 2.128 -0.479 0.956", "O 3.306 0.426 -1.579", "O 0.691 1.538 -0.815", "N -0.482 1.819 -1.603", "O -2.477 0.765 -0.195", "O 0.632 -0.454 -2.995", "O 0.145 -1.107 2.500", "H -3.337 -2.040 1.636", "H 0.309 1.467 2.072", "H -2.389 1.160 3.137", "H 2.733 -2.621 -0.533", "H 2.521 0.349 1.278", "H 1.402 -0.753 1.627", "H -0.334 1.325 -2.494", "H -0.439 2.823 -1.803", "H -0.884 -1.484 -0.994", "H -3.041 0.214 -0.765", "H 3.181 1.385 -1.664", "H 1.288 -0.344 -3.701", "H 0.257 1.541 0.309", "H -1.778 1.219 -0.819", "H 0.088 -2.066 2.641"]}, "run_times": ["search by a learned potential (OrbMol-v2) plus a model of solvation (29 atoms): 1,052 s on 32 vCPUs (AMD EPYC).", "convergence of saddles, with the descents to their ends, by B3LYP-D4 in C-PCM water, in PySCF, 11 runs (29 atoms): 616 to 2,154 s each on 16 vCPUs (AMD EPYC, Intel Xeon).", "relaxation of the lowest candidates by B3LYP-D4 in C-PCM water, in PySCF, 8 runs (29 atoms): 214 to 814 s each on 16 vCPUs (AMD EPYC, Intel Xeon).", "search by a learned potential (OrbMol-v2) plus a model of solvation, 7 runs (5 to 29 atoms): 11 to 1,948 s each on 16 vCPUs (AMD EPYC, Intel Xeon).", "vibrations by B3LYP-D4 in C-PCM water, in PySCF, 9 runs (29 atoms): 714 to 1,478 s each on 32 vCPUs (AMD EPYC, Intel Xeon).", "def2-TZVPD single points in PySCF, in four functionals in SMD water, and in ωB97M-V also in C-PCM and a vacuum, 17 runs (29 atoms): 706 to 1,567 s each on 8 vCPUs (AMD EPYC, Intel Xeon).", "relaxation of the lowest candidates by B3LYP-D4 in C-PCM water, in PySCF (15 atoms): 288 s on 8 vCPUs (AMD EPYC).", "vibrations by B3LYP-D4 in C-PCM water, in PySCF (15 atoms): 254 s on 16 vCPUs (AMD EPYC).", "relaxation of the lowest candidates by B3LYP-D4 in C-PCM water, in PySCF, 6 runs (5 to 14 atoms): 19 to 204 s each on 4 vCPUs (AMD EPYC).", "vibrations by B3LYP-D4 in C-PCM water, in PySCF, 6 runs (5 to 14 atoms): 11 to 245 s each on 4 vCPUs (AMD EPYC, Intel Xeon).", "def2-TZVPD single points in PySCF, in four functionals in SMD water, and in ωB97M-V also in C-PCM and a vacuum, 7 runs (5 to 15 atoms): 28 to 378 s each on 4 vCPUs (AMD EPYC, Intel Xeon).", "search by a learned potential (OrbMol-v2) plus a model of solvation, 2 runs (5 to 9 atoms): 72 to 143 s each on 4 vCPUs (AMD EPYC)."]}